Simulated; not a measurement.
{"formula": "Y2Cu2Sb", "space_group": "P4/mbm", "property": "relaxed structure and formation energy", "method": {"name": "r²SCAN", "program": "dft", "known_error": "On compounds other than oxides and halides in our tests, it missed measured formation enthalpies by 0.06 eV per atom and volumes by 1.6% on average. Its competing phases and elements may have used any of our builds. Put on one zero, their energies agreed within 0.13 meV per atom in nine of ten, but about one magnetic run in fifty ended in another state."}, "notes": ["A learned potential took the relaxation's first steps, and DFT finished it. No distortion of lower symmetry was looked for, except any that an order of spins or orbitals brings, so the crystal may be unstable against one.", "The values with spin–orbit coupling rest on a further run, with no atom moved. All the others leave it out.", "The hull is built from a list of measured and predicted phases of these elements, in the same method. Most of those were relaxed by a learned potential and then loosely by DFT, which in a few left the potential's cell as it was.", "In our tests the cohesive energies of 22 transition metals missed by 0.4 eV per atom on average, and a compound carries its elements' errors in proportion.", "The states at the Fermi level are averaged over about 0.1 eV.", "The formation energy is relative to hcp Y (ferromagnetic in r²SCAN, unlike the real metal; the moments lower that metal by about 40 meV per Y atom), fcc Cu and rhombohedral Sb.", "Our list of phases has no other structure of this formula, so none was compared."], "values": {"formation_energy_eV_per_atom": -0.582, "energy_above_hull_meV_per_atom": 125, "cohesive_energy_eV_per_atom": 4.3, "band_gap_eV": 0.0, "states_at_fermi_level_per_eV_per_atom": 0.54, "unenhanced_sommerfeld_coefficient_mJ_per_K2_per_mol_of_atoms": 1.27, "density_g_per_cm3": 6.72, "volume_Å3_per_atom": 21.1, "magnetic_order": "none", "formation_energy_with_spin_orbit_eV_per_atom": -0.581, "band_gap_with_spin_orbit_eV": 0.0, "states_at_fermi_level_with_spin_orbit_per_eV_per_atom": 0.54, "dimensions_of_bonding": 3, "is_polar": false, "nearest_neighbours_Å": {"Cu–Cu": 2.43, "Cu–Sb": 2.87, "Y–Cu": 2.95}, "neighbours": {"Y": "6 Cu at 2.95 Å, 4 Sb at 3.36 Å and 1 Y at 3.49 Å", "Cu": "1 Cu at 2.43 Å, 2 Sb at 2.87 Å and 6 Y at 2.95 Å", "Sb": "4 Cu at 2.87 Å and 8 Y at 3.36 Å [distorted cuboctahedron]"}, "lowest_mixture_of_other_formulas": [{"formula": "YCu2", "space_group": "Imma", "share_of_atoms": 0.6, "formation_energy_eV_per_atom": -0.244, "structure_is_from": "the Materials Project"}, {"formula": "YSb", "space_group": "Fm-3m", "share_of_atoms": 0.4, "formation_energy_eV_per_atom": -1.399, "structure_is_from": "the Materials Project"}], "energy_above_that_mixture_meV_per_atom": 125}, "structure": {"cell": {"a": 7.189, "c": 4.083}, "sites": [["Y", "4g", 0.1716, 0.6716, 0], ["Cu", "4h", 0.3804, 0.8804, 0.5], ["Sb", "2b", 0, 0, 0.5]], "relaxed_in": "r²SCAN", "before_relaxation": {"source": "a calculated one from the Alexandria database", "space_group": "P4/mbm", "cell": {"a": 7.238, "c": 4.092}, "sites": [["Y", "4g", 0.1715, 0.6715, 0], ["Cu", "4h", 0.3794, 0.8794, 0.5], ["Sb", "2b", 0, 0, 0.5]]}}, "notes_on_the_results": {"notes": ["No lower state came from starting with parallel or opposed spins. The relaxation ended with a net 0.30 μB in its cell of 10 atoms, which counts as only a trace, so the final run had no spin."]}, "run_times": {"relaxation_and_ground_state": ["The learned potential PET-MAD, first guess at the structure, which DFT may not use (10 atoms): 10 s on 4 vCPUs (AMD EPYC).", "r²SCAN single point, 9 runs (10 atoms): from 14 s (192 k-points, light settings) to 44 s (160 k-points, spin-polarised, light settings) on 4 vCPUs (Intel Xeon), summing to 3.8 min.", "r²SCAN single point, 3 runs (20 atoms, 96 k-points, spin-polarised, light settings): 16 to 28 s each on 16 vCPUs (Intel Xeon), summing to 72 s.", "r²SCAN relaxation, 2 runs (10 atoms, 180 k-points, spin-polarised, 5 steps): 20 to 22 s each on 16 vCPUs (Intel Xeon).", "r²SCAN single point with band energies (10 atoms, 216 k-points, bands at 128 k-points): 30 s on 16 vCPUs (Intel Xeon).", "r²SCAN single point with density of states (10 atoms, 108 k-points, 864-point k-mesh for the density of states): 25 s on 4 vCPUs (Intel Xeon).", "r²SCAN+SOC single point with density of states (10 atoms, 108 k-points, 864-point k-mesh for the density of states): 33 s on 16 vCPUs (Intel Xeon).", "Together these used 65 vCPU-minutes."]}}